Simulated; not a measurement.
{"formula": "Sm2O2Te", "space_group": "I4/mmm", "property": "dielectric response", "method": {"name": "r²SCAN perturbation theory, at 0 K", "program": "our DFT code", "known_error": "In our tests against measurements, in r²SCAN, electronic permittivities of main-group and closed-shell compounds were typically 4% too high (65 crystals), and static ones from 20 to 40 were 16% off (20, mostly measured at room temperature); in oxides with 4f in the core, three electronic ones were within 7% and four static ones under 30 were 1 to 22% off."}, "notes": ["The indices and the reflectance, at normal incidence, hold well below the gap and above the vibrations, and the polarisability is by Clausius and Mossotti's relation. A single permittivity is a mean over directions, and the single index and the reflectance follow from the mean electronic permittivity. The principal indices are listed lowest first, and the birefringence is their spread.", "Tensors have x along a and y in the plane of a and b, and a Born tensor is that of the atom at its site's listed position, with a row for each direction of the field.", "The listed frequencies are harmonic, at Γ and transverse, with each degenerate set given once. Stability away from Γ wasn't calculated.", "The values leave out spin–orbit coupling.", "The remaining notes are on the crystal's structure and ground state.", "Sm is calculated as trivalent, with its 4f electrons held in the core, so their moment and levels are left out. Its PAW file is pslibrary's, regenerated with an added f projector that was set by agreement with VASP.", "Sm's empty 4f level may really lie below the conduction band, and narrow the gap.", "The gap in r²SCAN is typically 20 to 30% too narrow, by our tests.", "The ground state's values with spin–orbit coupling are our DFT code's without it, plus the changes that VASP finds in r²SCAN, since our DFT code can't add it with our PAW files that hold 4f electrons in the core."], "caution": "Some of these results are doubtful; see the notes after them.", "values": {"static_permittivity": 20.6, "electronic_permittivity": 6.3, "ionic_permittivity": 14.3, "refractive_index": 2.51, "principal_refractive_indices": [2.331, 2.596, 2.596], "birefringence": 0.265, "reflectance_below_the_gap": 0.185, "electronic_polarisability_Å3_per_formula_unit": 15.6, "static_permittivity_tensor": [[24.1, 0, 0], [0, 24.1, 0], [0, 0, 13.7]], "electronic_permittivity_tensor": [[6.74, 0, 0], [0, 6.74, 0], [0, 0, 5.44]], "born_charges_e": [{"site": "Sm", "mean": 4.24, "tensor": [[4.44, 0, 0], [0, 4.44, 0], [0, 0, 3.85]]}, {"site": "O", "mean": -2.99, "tensor": [[-3.04, 0, 0], [0, -3.04, 0], [0, 0, -2.89]]}, {"site": "Te", "mean": -2.5, "tensor": [[-2.79, 0, 0], [0, -2.79, 0], [0, 0, -1.91]]}], "infrared_active_frequencies_cm-1": [67, 102, 358, 438], "permittivity_that_each_adds": [8.16, 1.78, 3.43, 0.97], "other_optical_frequencies_cm-1": [123, 193, 359, 497], "highest_polar_longitudinal_frequency_cm-1": 546}, "structure": {"cell": {"a": 4.003, "c": 12.748}, "sites": [["Sm", "4e", 0, 0, 0.339], ["O", "4d", 0, 0.5, 0.25], ["Te", "2a", 0, 0, 0]], "relaxed_in": "r²SCAN", "starting_structure": "a measured one from the Crystallography Open Database"}, "ground_state": {"method": "r²SCAN", "program": "our DFT code", "energy_above_hull_meV_per_atom": 0, "magnetic_order_without_4f_moments": "none"}, "notes_on_the_results": {"notes": ["The k-mesh may be coarse for the vibrations. It wasn't refined further, since a small error in their forces would change the static permittivity by under 4%.", "Of the 14.3 that the ions add to the mean permittivity, 8.16 comes from the vibration at 67 cm⁻¹ (kinetic energy 72% Te and 26% Sm), 3.43 from that at 358 cm⁻¹ (92% O) and 1.78 from that at 102 cm⁻¹ (71% Te and 29% Sm). The polar vibrations' mean frequency, weighted by what each adds and taken over inverse squares, is 85 cm⁻¹.", "The lowest optical vibration's kinetic energy is 72% Te and 26% Sm, and the highest one's 99% O.", "The structure's symmetry forbids piezoelectricity."]}, "run_times": {"this_property": ["Our DFT code, r²SCAN DFPT Γ-point phonons, permittivity and Born charges with their ground state (5 atoms, 147 k-points, 256-point k-mesh for the field's response in a reduced basis, 1,440-point k-mesh for the sum of the electric susceptibility): 3.3 min on 4 vCPUs (AMD EPYC)."]}}